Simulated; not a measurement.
{"material": "amorphous Al₀.₈Ge₀.₂O₁.₁₆N₀.₂₉ on GaN", "family": "amorphous insulators on GaN and silicon carbide", "design": {"channel": "GaN", "host": "Al", "guest": "Ge", "share": 0.2, "nitrogen": 0.2}, "what": "one periodic stack of amorphous Al₀.₈Ge₀.₂O₁.₁₆N₀.₂₉ and GaN(0001), with two interfaces", "formula": "Al44Ga120Ge11H18N138O70", "method": "Quenched from the melt with the learned potential PET-MAD, and partly relaxed in r²SCAN with the channel's inner planes held. The barriers use this stack's line-up, HSE06 edges for the channel, and dielectric-dependent PBE0 edges for the vibrating glass. The channel is two mirrored halves, whose backs are capped with hydrogen and face each other across a gap.", "check_against_measurements": {"summary": "Barriers for holes were compared with 18 photoemission values from three groups, mostly of simple oxides on GaN. A change of insulator within one group's values was 0.63 eV off, against 1.03 eV for predicting no change, but among the metal oxides alone it was hardly better than predicting no change. Barriers for electrons failed the same check (1.6 eV off, no better than no change), and oxynitrides, the interface's own dipole and the other properties are unchecked.", "properties": {"barrier for holes": {"bar": "missed, with an error in a change of 0.63 eV, where 0.5 was allowed and predicting no change gives 1.03", "least_change_taken_as_resolved": "0.65 eV"}}, "failed": {"barrier for electrons": "an error in a change of 1.63 eV, against a bar of 0.50 and 1.60 for predicting no change"}}, "known_limit": "Against 12 measured cases on GaN and SiC, ten of this method's conduction edges were within about 0.8 eV, as often high as low. MgO's was about 3 eV too low, and that of an oxide of Al and Ti 1.5 eV too high. So a change in the barrier for electrons between insulators was no better than predicting none.", "caveats": ["By our own rule, a cell is partly crystallised if its cations' strongest Bragg peak is over half a perfect crystal's. Glassy ones have 0.15 to 0.4 of it, and some lie between.", "The hybrid's gaps of these glasses can miss those of real films by about 2 eV either way. Silica's is 9.9 eV against a measured 8.9 (Afanas'ev and Stesmans, 2000), and MgO's barriers on GaN are 2.3 eV for holes and 0.1 for electrons, against a measured 1.2 and 2.8 (Supardan and colleagues, 2019)."], "against_photoemission": "This very pair wasn't compared. In the check's Al₂O₃ on GaN, the insulator's conduction edge over the channel's valence edge is 0.13 eV above the median of 3 series of measurements (whose values span 0.8 eV), and the barrier for holes is within 0.1 eV of the median of 2 series of measurements (whose values span 0.8 eV). Nitrogen moves the valence edge, and this design may miss by another amount.", "quench_ps": 13.8, "partly_crystallised": false, "strongest_bragg_peak_of_the_cations": 0.415, "barriers_ev": {"electrons": 1.357, "holes": 1.092}, "r2scan_gap_at_one_k_point_ev": 1.294, "largest_force_left_ev_angstrom": 0.058, "structure_from_learned_potential": {"lattice_angstrom": [[9.567, 5.524, 0.0], [-9.567, 5.524, 0.0], [0.0, 0.0, 47.827]], "sites_fractional": [["Ga", 0.002, 0.4942, 0.586], ["Ga", 0.1642, 0.832, 0.5904], ["Ga", 0.9992, 0.0047, 0.5879], ["Ga", 0.1688, 0.336, 0.5839], ["Ga", 0.3381, 0.6723, 0.584], ["Ga", 0.3296, 0.1647, 0.5874], ["Ga", 0.4962, 0.4997, 0.5885], ["Ga", 0.6714, 0.831, 0.5849], ["Ga", 0.4967, 0.9988, 0.5854], ["Ga", 0.6642, 0.3287, 0.5875], ["Ga", 0.8325, 0.6601, 0.5848], ["Ga", 0.8244, 0.1607, 0.5874], ["N", 0.1646, 0.6676, 0.5742], ["N", 0.3271, 0.9959, 0.574], ["N", 0.166, 0.1666, 0.5727], ["N", 0.3336, 0.5028, 0.5716], ["N", 0.5064, 0.8377, 0.5723], ["N", 0.499, 0.3323, 0.5748], ["N", 0.6661, 0.6604, 0.5727], ["N", 0.8341, 0.0013, 0.5727], ["N", 0.6625, 0.1654, 0.5728], ["N", 0.8324, 0.4928, 0.5732], ["N", 0.9993, 0.834, 0.5746], ["N", 0.995, 0.3255, 0.5732], ["Ga", 0.166, 0.6676, 0.5328], ["Ga", 0.3315, 0.9991, 0.5329], ["Ga", 0.1665, 0.166, 0.5323], ["Ga", 0.3341, 0.5004, 0.5317], ["Ga", 0.5015, 0.8344, 0.5318], ["Ga", 0.5, 0.3336, 0.5332], ["Ga", 0.6661, 0.6653, 0.5322], ["Ga", 0.8341, 0.0007, 0.5323], ["Ga", 0.6665, 0.1669, 0.5322], ["Ga", 0.8327, 0.4984, 0.5323], ["Ga", 0.0008, 0.8343, 0.5332], ["Ga", 0.9988, 0.3318, 0.5323], ["N", 0.0, 0.5, 0.519], ["N", 0.1667, 0.8333, 0.519], ["N", 0.0, 0.0, 0.519], ["N", 0.1667, 0.3333, 0.519], ["N", 0.3333, 0.6667, 0.519], ["N", 0.3333, 0.1667, 0.519], ["N", 0.5, 0.5, 0.519], ["N", 0.6667, 0.8333, 0.519], ["N", 0.5, 0.0, 0.519], ["N", 0.6667, 0.3333, 0.519], ["N", 0.8333, 0.6667, 0.519], ["N", 0.8333, 0.1667, 0.519], ["Ga", 0.0, 0.5, 0.478], ["Ga", 0.1667, 0.8333, 0.478], ["Ga", 0.0, 0.0, 0.478], ["Ga", 0.1667, 0.3333, 0.478], ["Ga", 0.3333, 0.6667, 0.478], ["Ga", 0.3333, 0.1667, 0.478], ["Ga", 0.5, 0.5, 0.478], ["Ga", 0.6667, 0.8333, 0.478], ["Ga", 0.5, 0.0, 0.478], ["Ga", 0.6667, 0.3333, 0.478], ["Ga", 0.8333, 0.6667, 0.478], ["Ga", 0.8333, 0.1667, 0.478], ["N", 0.1667, 0.6667, 0.4647], ["N", 0.3333, 1.0, 0.4647], ["N", 0.1667, 0.1667, 0.4647], ["N", 0.3333, 0.5, 0.4647], ["N", 0.5, 0.8333, 0.4647], ["N", 0.5, 0.3333, 0.4647], ["N", 0.6667, 0.6667, 0.4647], ["N", 0.8333, 1.0, 0.4647], ["N", 0.6667, 0.1667, 0.4647], ["N", 0.8333, 0.5, 0.4647], ["N", 0.0, 0.8333, 0.4647], ["N", 1.0, 0.3333, 0.4647], ["Ga", 0.1667, 0.6667, 0.4237], ["Ga", 0.3333, 1.0, 0.4237], ["Ga", 0.1667, 0.1667, 0.4237], ["Ga", 0.3333, 0.5, 0.4237], ["Ga", 0.5, 0.8333, 0.4237], ["Ga", 0.5, 0.3333, 0.4237], ["Ga", 0.6667, 0.6667, 0.4237], ["Ga", 0.8333, 1.0, 0.4237], ["Ga", 0.6667, 0.1667, 0.4237], ["Ga", 0.8333, 0.5, 0.4237], ["Ga", 0.0, 0.8333, 0.4237], ["Ga", 1.0, 0.3333, 0.4237], ["N", 0.0, 0.5, 0.4104], ["N", 0.1667, 0.8333, 0.4104], ["N", 0.0, 0.0, 0.4104], ["N", 0.1667, 0.3333, 0.4104], ["N", 0.3333, 0.6667, 0.4104], ["N", 0.3333, 0.1667, 0.4104], ["N", 0.5, 0.5, 0.4104], ["N", 0.6667, 0.8333, 0.4104], ["N", 0.5, 0.0, 0.4104], ["N", 0.6667, 0.3333, 0.4104], ["N", 0.8333, 0.6667, 0.4104], ["N", 0.8333, 0.1667, 0.4104], ["Ga", 0.0, 0.5, 0.3694], ["Ga", 0.1667, 0.8333, 0.3694], ["Ga", 0.0, 0.0, 0.3694], ["Ga", 0.1667, 0.3333, 0.3694], ["Ga", 0.3333, 0.6667, 0.3694], ["Ga", 0.3333, 0.1667, 0.3694], ["Ga", 0.5, 0.5, 0.3694], ["Ga", 0.6667, 0.8333, 0.3694], ["Ga", 0.5, 0.0, 0.3694], ["Ga", 0.6667, 0.3333, 0.3694], ["Ga", 0.8333, 0.6667, 0.3694], ["Ga", 0.8333, 0.1667, 0.3694], ["N", 0.1667, 0.6667, 0.356], ["N", 0.3333, 1.0, 0.356], ["N", 0.1667, 0.1667, 0.356], ["N", 0.3333, 0.5, 0.356], ["N", 0.5, 0.8333, 0.356], ["N", 0.5, 0.3333, 0.356], ["N", 0.6667, 0.6667, 0.356], ["N", 0.8333, 1.0, 0.356], ["N", 0.6667, 0.1667, 0.356], ["N", 0.8333, 0.5, 0.356], ["N", 0.0, 0.8333, 0.356], ["N", 1.0, 0.3333, 0.356], ["H", 0.3333, 1.0, 0.3347], ["H", 0.1667, 0.1667, 0.3347], ["H", 0.3333, 0.5, 0.3347], ["H", 0.5, 0.8333, 0.3347], ["H", 0.6667, 0.6667, 0.3347], ["H", 0.6667, 0.1667, 0.3347], ["H", 0.8333, 0.5, 0.3347], ["H", 0.0, 0.8333, 0.3347], ["H", 1.0, 0.3333, 0.3347], ["Ga", 0.0035, 0.4968, 0.9987], ["Ga", 0.1637, 0.833, 0.0001], ["Ga", 0.0054, 0.0023, 0.9996], ["Ga", 0.17, 0.3356, 0.0017], ["Ga", 0.3383, 0.6755, 1.0], ["Ga", 0.3432, 0.1752, 0.0007], ["Ga", 0.5073, 0.5079, 0.0013], ["Ga", 0.6648, 0.8352, 0.0007], ["Ga", 0.5058, 0.004, 0.9998], ["Ga", 0.6708, 0.3322, 0.0022], ["Ga", 0.8341, 0.6723, 0.9989], ["Ga", 0.8371, 0.1691, 0.9993], ["N", 0.166, 0.6668, 0.0129], ["N", 0.335, 0.0021, 0.0112], ["N", 0.1724, 0.1691, 0.0135], ["N", 0.337, 0.5057, 0.0122], ["N", 0.4993, 0.8387, 0.0149], ["N", 0.5058, 0.3394, 0.0145], ["N", 0.6702, 0.6706, 0.0151], ["N", 0.8382, 0.0018, 0.0125], ["N", 0.6692, 0.166, 0.0148], ["N", 0.839, 0.5036, 0.0115], ["N", 0.0022, 0.8366, 0.0139], ["N", 0.005, 0.336, 0.0143], ["Ga", 0.1662, 0.6662, 0.0539], ["Ga", 0.3338, 0.9999, 0.0537], ["Ga", 0.167, 0.1664, 0.0544], ["Ga", 0.3341, 0.5014, 0.054], ["Ga", 0.5001, 0.8341, 0.0548], ["Ga", 0.5009, 0.3343, 0.0548], ["Ga", 0.6676, 0.6674, 0.0548], ["Ga", 0.834, 0.0003, 0.0537], ["Ga", 0.667, 0.1658, 0.0548], ["Ga", 0.8349, 0.5014, 0.0536], ["Ga", 0.9998, 0.8337, 0.0543], ["Ga", 1.0, 0.3337, 0.0545], ["N", 0.0, 0.5, 0.0677], ["N", 0.1667, 0.8333, 0.0677], ["N", 0.0, 0.0, 0.0677], ["N", 0.1667, 0.3333, 0.0677], ["N", 0.3333, 0.6667, 0.0677], ["N", 0.3333, 0.1667, 0.0677], ["N", 0.5, 0.5, 0.0677], ["N", 0.6667, 0.8333, 0.0677], ["N", 0.5, 0.0, 0.0677], ["N", 0.6667, 0.3333, 0.0677], ["N", 0.8333, 0.6667, 0.0677], ["N", 0.8333, 0.1667, 0.0677], ["Ga", 0.0, 0.5, 0.1086], ["Ga", 0.1667, 0.8333, 0.1086], ["Ga", 0.0, 0.0, 0.1086], ["Ga", 0.1667, 0.3333, 0.1086], ["Ga", 0.3333, 0.6667, 0.1086], ["Ga", 0.3333, 0.1667, 0.1086], ["Ga", 0.5, 0.5, 0.1086], ["Ga", 0.6667, 0.8333, 0.1086], ["Ga", 0.5, 0.0, 0.1086], ["Ga", 0.6667, 0.3333, 0.1086], ["Ga", 0.8333, 0.6667, 0.1086], ["Ga", 0.8333, 0.1667, 0.1086], ["N", 0.1667, 0.6667, 0.122], ["N", 0.3333, 1.0, 0.122], ["N", 0.1667, 0.1667, 0.122], ["N", 0.3333, 0.5, 0.122], ["N", 0.5, 0.8333, 0.122], ["N", 0.5, 0.3333, 0.122], ["N", 0.6667, 0.6667, 0.122], ["N", 0.8333, 1.0, 0.122], ["N", 0.6667, 0.1667, 0.122], ["N", 0.8333, 0.5, 0.122], ["N", 0.0, 0.8333, 0.122], ["N", 1.0, 0.3333, 0.122], ["Ga", 0.1667, 0.6667, 0.1629], ["Ga", 0.3333, 1.0, 0.1629], ["Ga", 0.1667, 0.1667, 0.1629], ["Ga", 0.3333, 0.5, 0.1629], ["Ga", 0.5, 0.8333, 0.1629], ["Ga", 0.5, 0.3333, 0.1629], ["Ga", 0.6667, 0.6667, 0.1629], ["Ga", 0.8333, 1.0, 0.1629], ["Ga", 0.6667, 0.1667, 0.1629], ["Ga", 0.8333, 0.5, 0.1629], ["Ga", 0.0, 0.8333, 0.1629], ["Ga", 1.0, 0.3333, 0.1629], ["N", 0.0, 0.5, 0.1763], ["N", 0.1667, 0.8333, 0.1763], ["N", 0.0, 0.0, 0.1763], ["N", 0.1667, 0.3333, 0.1763], ["N", 0.3333, 0.6667, 0.1763], ["N", 0.3333, 0.1667, 0.1763], ["N", 0.5, 0.5, 0.1763], ["N", 0.6667, 0.8333, 0.1763], ["N", 0.5, 0.0, 0.1763], ["N", 0.6667, 0.3333, 0.1763], ["N", 0.8333, 0.6667, 0.1763], ["N", 0.8333, 0.1667, 0.1763], ["Ga", 0.0, 0.5, 0.2172], ["Ga", 0.1667, 0.8333, 0.2172], ["Ga", 0.0, 0.0, 0.2172], ["Ga", 0.1667, 0.3333, 0.2172], ["Ga", 0.3333, 0.6667, 0.2172], ["Ga", 0.3333, 0.1667, 0.2172], ["Ga", 0.5, 0.5, 0.2172], ["Ga", 0.6667, 0.8333, 0.2172], ["Ga", 0.5, 0.0, 0.2172], ["Ga", 0.6667, 0.3333, 0.2172], ["Ga", 0.8333, 0.6667, 0.2172], ["Ga", 0.8333, 0.1667, 0.2172], ["N", 0.1667, 0.6667, 0.2306], ["N", 0.3333, 1.0, 0.2306], ["N", 0.1667, 0.1667, 0.2306], ["N", 0.3333, 0.5, 0.2306], ["N", 0.5, 0.8333, 0.2306], ["N", 0.5, 0.3333, 0.2306], ["N", 0.6667, 0.6667, 0.2306], ["N", 0.8333, 1.0, 0.2306], ["N", 0.6667, 0.1667, 0.2306], ["N", 0.8333, 0.5, 0.2306], ["N", 0.0, 0.8333, 0.2306], ["N", 1.0, 0.3333, 0.2306], ["H", 0.3333, 1.0, 0.2519], ["H", 0.1667, 0.1667, 0.2519], ["H", 0.3333, 0.5, 0.2519], ["H", 0.5, 0.8333, 0.2519], ["H", 0.6667, 0.6667, 0.2519], ["H", 0.6667, 0.1667, 0.2519], ["H", 0.8333, 0.5, 0.2519], ["H", 0.0, 0.8333, 0.2519], ["H", 1.0, 0.3333, 0.2519], ["Al", 0.1002, 0.882, 0.8796], ["O", 0.9559, 0.5225, 0.7369], ["O", 0.3037, 0.1685, 0.6251], ["Ge", 0.248, 0.4802, 0.7586], ["O", 0.6036, 0.9951, 0.6672], ["N", 0.6067, 0.7936, 0.9641], ["O", 0.8998, 0.4467, 0.8882], ["Ge", 0.8545, 0.9819, 0.7267], ["Al", 0.6933, 0.1606, 0.7384], ["Ge", 0.1021, 0.1797, 0.8886], ["O", 0.6224, 0.3359, 0.8655], ["Al", 0.6933, 0.9848, 0.8515], ["O", 0.3593, 0.694, 0.6219], ["Al", 0.4719, 0.2867, 0.8081], ["N", 0.1412, 0.5286, 0.7788], ["N", 0.747, 0.6069, 0.8711], ["O", 0.1502, 0.3049, 0.9626], ["Al", 0.1326, 0.637, 0.7495], ["Al", 0.9724, 0.297, 0.8374], ["Al", 0.3537, 0.1548, 0.6586], ["Al", 0.299, 0.2082, 0.7571], ["O", 0.1329, 0.3305, 0.8558], ["O", 0.361, 0.2237, 0.9618], ["O", 0.9779, 0.794, 0.6731], ["Al", 0.5332, 0.3566, 0.9482], ["Al", 0.8411, 0.4835, 0.6389], ["N", 0.2327, 0.6238, 0.8668], ["O", 0.4594, 0.8303, 0.9101], ["O", 0.1264, 0.6981, 0.6985], ["O", 0.0632, 0.0146, 0.9601], ["N", 0.9964, 0.0114, 0.6282], ["Al", 0.1647, 0.8269, 0.6694], ["Al", 0.7804, 0.4989, 0.7446], ["Al", 0.9689, 0.9013, 0.7815], ["Ge", 0.2764, 0.6601, 0.6924], ["Al", 0.0226, 0.1636, 0.7842], ["O", 0.2417, 0.0024, 0.6799], ["N", 0.018, 0.037, 0.811], ["O", 0.1902, 0.3589, 0.6226], ["Ge", 0.3867, 0.982, 0.8379], ["O", 0.2311, 0.2194, 0.9133], ["O", 0.1341, 0.8343, 0.6298], ["N", 0.2143, 0.5138, 0.6687], ["Al", 0.6792, 0.173, 0.9481], ["Al", 0.6273, 0.1371, 0.6447], ["N", 0.8837, 0.0004, 0.7647], ["Al", 0.9722, 0.8311, 0.6372], ["Al", 0.8095, 0.7415, 0.692], ["Al", 0.5891, 0.4843, 0.8538], ["O", 0.6986, 0.1949, 0.9112], ["O", 0.7145, 0.133, 0.7727], ["O", 0.9898, 0.2189, 0.657], ["O", 0.4454, 0.7832, 0.7107], ["Al", 0.9486, 0.5676, 0.7014], ["O", 0.5391, 0.5092, 0.9624], ["Al", 0.8538, 0.904, 0.8285], ["Al", 0.1363, 0.1969, 0.6419], ["O", 0.2877, 0.9246, 0.8754], ["Al", 0.9942, 0.8395, 0.9451], ["N", 0.0024, 0.2518, 0.9082], ["N", 0.7156, 0.7971, 0.7189], ["O", 0.6699, 0.7333, 0.9137], ["O", 0.4559, 0.2715, 0.7729], ["N", 0.8069, 0.1874, 0.8574], ["O", 0.025, 0.778, 0.7756], ["Ge", 0.6691, 0.6897, 0.9483], ["Al", 0.0337, 0.5769, 0.8631], ["Al", 0.197, 0.185, 0.9485], ["O", 0.9728, 0.8426, 0.9078], ["N", 0.2779, 0.8197, 0.7573], ["O", 0.0503, 0.4956, 0.9584], ["O", 0.517, 0.1656, 0.8242], ["N", 0.5314, 0.9866, 0.8553], ["Al", 0.0341, 0.4005, 0.6558], ["O", 0.7847, 0.8931, 0.8635], ["Al", 0.4916, 0.8389, 0.9462], ["O", 0.7696, 0.1175, 0.6251], ["N", 0.2398, 0.9505, 0.8173], ["Ge", 0.8562, 0.2607, 0.8933], ["Al", 0.3218, 0.5276, 0.6383], ["O", 0.5166, 0.1942, 0.6738], ["Al", 0.4478, 0.8743, 0.7418], ["O", 0.6029, 0.466, 0.8172], ["O", 0.4403, 0.5087, 0.8614], ["O", 0.024, 0.0391, 0.7142], ["Al", 0.5032, 0.1908, 0.7122], ["Al", 0.1854, 0.1016, 0.6999], ["Al", 0.1601, 0.6722, 0.9471], ["O", 0.8319, 0.4832, 0.7847], ["O", 0.2146, 0.5603, 0.7273], ["O", 0.9833, 0.4628, 0.833], ["O", 0.9832, 0.4655, 0.6244], ["O", 0.1167, 0.7947, 0.9613], ["O", 0.8188, 0.6051, 0.712], ["Al", 0.4574, 0.8495, 0.6455], ["Al", 0.1781, 0.0859, 0.8304], ["O", 0.8232, 0.7638, 0.8063], ["Al", 0.9694, 0.4451, 0.7948], ["O", 0.3411, 0.1897, 0.7216], ["O", 0.1652, 0.7126, 0.912], ["O", 0.966, 0.2708, 0.8013], ["O", 0.8005, 0.9206, 0.6742], ["Al", 0.6294, 0.1908, 0.8531], ["N", 0.8321, 0.7125, 0.9609], ["O", 0.6314, 0.2898, 0.9646], ["O", 0.5335, 0.0081, 0.96], ["O", 0.4261, 0.5444, 0.755], ["O", 0.6898, 0.3204, 0.6278], ["O", 0.5725, 0.8373, 0.7624], ["O", 0.6952, 0.5944, 0.7614], ["O", 0.8586, 0.6463, 0.6239], ["O", 0.9059, 0.4548, 0.6721], ["O", 0.5197, 0.7386, 0.664], ["O", 0.1727, 0.0345, 0.7667], ["Al", 0.6314, 0.8783, 0.6904], ["O", 0.0343, 0.7299, 0.8604], ["O", 0.2425, 0.2226, 0.6719], ["O", 0.4831, 0.0014, 0.6242], ["O", 0.3245, 0.7192, 0.962], ["O", 0.6985, 0.6262, 0.6667], ["O", 0.7631, 0.0723, 0.7174], ["O", 0.1833, 0.2865, 0.7634], ["O", 0.3186, 0.2502, 0.8249], ["Al", 0.853, 0.038, 0.6456], ["Ge", 0.6117, 0.6732, 0.6434], ["Al", 0.7497, 0.5837, 0.7962], ["N", 0.4789, 0.5214, 0.6267], ["O", 0.6254, 0.421, 0.9186], ["Al", 0.737, 0.4609, 0.8913], ["Al", 0.01, 0.316, 0.9469], ["Al", 0.5986, 0.6861, 0.7489], ["Ge", 0.2082, 0.898, 0.7796], ["Ge", 0.3141, 0.7853, 0.89], ["O", 0.7093, 0.8284, 0.6227], ["O", 0.3145, 0.8069, 0.667], ["O", 0.7268, 0.9527, 0.8167], ["N", 0.1043, 0.0466, 0.8669], ["Al", 0.7139, 0.9807, 0.7805], ["N", 0.8425, 0.2034, 0.9617], ["Al", 0.793, 0.7666, 0.8887], ["O", 0.5133, 0.0502, 0.729], ["O", 0.6755, 0.3136, 0.7293], ["Ge", 0.2844, 0.5004, 0.86]]}, "structure_after_r2scan": {"lattice_angstrom": [[9.567, 5.524, 0.0], [-9.567, 5.524, 0.0], [0.0, 0.0, 47.827]], "sites_fractional": [["Ga", 0.0014, 0.4946, 0.586], ["Ga", 0.1631, 0.8325, 0.5904], ["Ga", 0.9985, 0.0049, 0.5879], ["Ga", 0.1679, 0.3361, 0.5838], ["Ga", 0.3369, 0.6725, 0.5841], ["Ga", 0.3292, 0.1654, 0.5874], ["Ga", 0.4949, 0.5001, 0.5884], ["Ga", 0.6706, 0.8312, 0.585], ["Ga", 0.4957, 0.9987, 0.5853], ["Ga", 0.6639, 0.3288, 0.5874], ["Ga", 0.8316, 0.66, 0.5849], ["Ga", 0.8235, 0.1606, 0.5872], ["N", 0.1639, 0.6681, 0.5742], ["N", 0.3264, 0.9964, 0.574], ["N", 0.1655, 0.1671, 0.5727], ["N", 0.3325, 0.5032, 0.5716], ["N", 0.5055, 0.8376, 0.5723], ["N", 0.4989, 0.333, 0.5748], ["N", 0.6656, 0.6609, 0.5727], ["N", 0.8332, 0.0013, 0.5726], ["N", 0.6619, 0.1654, 0.5728], ["N", 0.8321, 0.4932, 0.5732], ["N", 0.9985, 0.8341, 0.5746], ["N", 0.9943, 0.3259, 0.5731], ["Ga", 0.1659, 0.6677, 0.5328], ["Ga", 0.3314, 0.9992, 0.533], ["Ga", 0.1663, 0.1661, 0.5323], ["Ga", 0.334, 0.5005, 0.5317], ["Ga", 0.5014, 0.8344, 0.5318], ["Ga", 0.5, 0.3336, 0.5333], ["Ga", 0.666, 0.6653, 0.5323], ["Ga", 0.8341, 0.0008, 0.5324], ["Ga", 0.6664, 0.1669, 0.5323], ["Ga", 0.8327, 0.4985, 0.5323], ["Ga", 0.0006, 0.8343, 0.5332], ["Ga", 0.9987, 0.3318, 0.5323], ["N", 0.0, 0.5, 0.519], ["N", 0.1667, 0.8333, 0.519], ["N", 0.0, 0.0, 0.519], ["N", 0.1667, 0.3333, 0.519], ["N", 0.3333, 0.6667, 0.519], ["N", 0.3333, 0.1667, 0.519], ["N", 0.5, 0.5, 0.519], ["N", 0.6667, 0.8333, 0.519], ["N", 0.5, 0.0, 0.519], ["N", 0.6667, 0.3333, 0.519], ["N", 0.8333, 0.6667, 0.519], ["N", 0.8333, 0.1667, 0.519], ["Ga", 0.0, 0.5, 0.478], ["Ga", 0.1667, 0.8333, 0.478], ["Ga", 0.0, 0.0, 0.478], ["Ga", 0.1667, 0.3333, 0.478], ["Ga", 0.3333, 0.6667, 0.478], ["Ga", 0.3333, 0.1667, 0.478], ["Ga", 0.5, 0.5, 0.478], ["Ga", 0.6667, 0.8333, 0.478], ["Ga", 0.5, 0.0, 0.478], ["Ga", 0.6667, 0.3333, 0.478], ["Ga", 0.8333, 0.6667, 0.478], ["Ga", 0.8333, 0.1667, 0.478], ["N", 0.1667, 0.6667, 0.4647], ["N", 0.3333, 1.0, 0.4647], ["N", 0.1667, 0.1667, 0.4647], ["N", 0.3333, 0.5, 0.4647], ["N", 0.5, 0.8333, 0.4647], ["N", 0.5, 0.3333, 0.4647], ["N", 0.6667, 0.6667, 0.4647], ["N", 0.8333, 1.0, 0.4647], ["N", 0.6667, 0.1667, 0.4647], ["N", 0.8333, 0.5, 0.4647], ["N", 0.0, 0.8333, 0.4647], ["N", 1.0, 0.3333, 0.4647], ["Ga", 0.1667, 0.6667, 0.4237], ["Ga", 0.3333, 1.0, 0.4237], ["Ga", 0.1667, 0.1667, 0.4237], ["Ga", 0.3333, 0.5, 0.4237], ["Ga", 0.5, 0.8333, 0.4237], ["Ga", 0.5, 0.3333, 0.4237], ["Ga", 0.6667, 0.6667, 0.4237], ["Ga", 0.8333, 1.0, 0.4237], ["Ga", 0.6667, 0.1667, 0.4237], ["Ga", 0.8333, 0.5, 0.4237], ["Ga", 0.0, 0.8333, 0.4237], ["Ga", 1.0, 0.3333, 0.4237], ["N", 0.0, 0.5, 0.4104], ["N", 0.1667, 0.8333, 0.4104], ["N", 0.0, 0.0, 0.4104], ["N", 0.1667, 0.3333, 0.4104], ["N", 0.3333, 0.6667, 0.4104], ["N", 0.3333, 0.1667, 0.4104], ["N", 0.5, 0.5, 0.4104], ["N", 0.6667, 0.8333, 0.4104], ["N", 0.5, 0.0, 0.4104], ["N", 0.6667, 0.3333, 0.4104], ["N", 0.8333, 0.6667, 0.4104], ["N", 0.8333, 0.1667, 0.4104], ["Ga", 0.0, 0.5, 0.3694], ["Ga", 0.1667, 0.8333, 0.3694], ["Ga", 0.0, 0.0, 0.3694], ["Ga", 0.1667, 0.3333, 0.3694], ["Ga", 0.3333, 0.6667, 0.3694], ["Ga", 0.3333, 0.1667, 0.3694], ["Ga", 0.5, 0.5, 0.3694], ["Ga", 0.6667, 0.8333, 0.3694], ["Ga", 0.5, 0.0, 0.3694], ["Ga", 0.6667, 0.3333, 0.3694], ["Ga", 0.8333, 0.6667, 0.3694], ["Ga", 0.8333, 0.1667, 0.3694], ["N", 0.1667, 0.6667, 0.356], ["N", 0.3333, 1.0, 0.356], ["N", 0.1667, 0.1667, 0.356], ["N", 0.3333, 0.5, 0.356], ["N", 0.5, 0.8333, 0.356], ["N", 0.5, 0.3333, 0.356], ["N", 0.6667, 0.6667, 0.356], ["N", 0.8333, 1.0, 0.356], ["N", 0.6667, 0.1667, 0.356], ["N", 0.8333, 0.5, 0.356], ["N", 0.0, 0.8333, 0.356], ["N", 1.0, 0.3333, 0.356], ["H", 0.3333, 1.0, 0.3347], ["H", 0.1667, 0.1667, 0.3347], ["H", 0.3333, 0.5, 0.3347], ["H", 0.5, 0.8333, 0.3347], ["H", 0.6667, 0.6667, 0.3347], ["H", 0.6667, 0.1667, 0.3347], ["H", 0.8333, 0.5, 0.3347], ["H", 0.0, 0.8333, 0.3347], ["H", 1.0, 0.3333, 0.3347], ["Ga", 0.0026, 0.4951, 0.9988], ["Ga", 0.1625, 0.8313, 0.0001], ["Ga", 0.0044, 0.0004, 0.9994], ["Ga", 0.1685, 0.3337, 0.0014], ["Ga", 0.3373, 0.6739, 1.0], ["Ga", 0.3415, 0.1734, 0.0006], ["Ga", 0.5065, 0.5061, 0.0011], ["Ga", 0.6635, 0.8332, 0.0003], ["Ga", 0.5046, 0.0021, 0.9998], ["Ga", 0.6693, 0.3302, 0.0021], ["Ga", 0.8333, 0.6712, 0.9989], ["Ga", 0.8361, 0.1681, 0.9992], ["N", 0.1653, 0.6656, 0.013], ["N", 0.334, 0.0007, 0.0112], ["N", 0.1711, 0.1675, 0.0134], ["N", 0.336, 0.504, 0.012], ["N", 0.4985, 0.8371, 0.0148], ["N", 0.5045, 0.3377, 0.0144], ["N", 0.6691, 0.669, 0.0149], ["N", 0.8374, 0.0002, 0.0123], ["N", 0.668, 0.1644, 0.0148], ["N", 0.838, 0.5019, 0.0115], ["N", 0.0016, 0.8355, 0.0139], ["N", 0.0042, 0.3347, 0.0143], ["Ga", 0.1661, 0.6661, 0.0539], ["Ga", 0.3337, 0.9998, 0.0536], ["Ga", 0.1667, 0.1661, 0.0543], ["Ga", 0.334, 0.5011, 0.0539], ["Ga", 0.5, 0.8341, 0.0547], ["Ga", 0.5007, 0.3342, 0.0548], ["Ga", 0.6675, 0.6674, 0.0547], ["Ga", 0.8339, 1.0, 0.0535], ["Ga", 0.6668, 0.1657, 0.0547], ["Ga", 0.8347, 0.5011, 0.0535], ["Ga", 0.9997, 0.8336, 0.0543], ["Ga", 0.9999, 0.3336, 0.0545], ["N", 0.0, 0.5, 0.0677], ["N", 0.1667, 0.8333, 0.0677], ["N", 0.0, 0.0, 0.0677], ["N", 0.1667, 0.3333, 0.0677], ["N", 0.3333, 0.6667, 0.0677], ["N", 0.3333, 0.1667, 0.0677], ["N", 0.5, 0.5, 0.0677], ["N", 0.6667, 0.8333, 0.0677], ["N", 0.5, 0.0, 0.0677], ["N", 0.6667, 0.3333, 0.0677], ["N", 0.8333, 0.6667, 0.0677], ["N", 0.8333, 0.1667, 0.0677], ["Ga", 0.0, 0.5, 0.1086], ["Ga", 0.1667, 0.8333, 0.1086], ["Ga", 0.0, 0.0, 0.1086], ["Ga", 0.1667, 0.3333, 0.1086], ["Ga", 0.3333, 0.6667, 0.1086], ["Ga", 0.3333, 0.1667, 0.1086], ["Ga", 0.5, 0.5, 0.1086], ["Ga", 0.6667, 0.8333, 0.1086], ["Ga", 0.5, 0.0, 0.1086], ["Ga", 0.6667, 0.3333, 0.1086], ["Ga", 0.8333, 0.6667, 0.1086], ["Ga", 0.8333, 0.1667, 0.1086], ["N", 0.1667, 0.6667, 0.122], ["N", 0.3333, 1.0, 0.122], ["N", 0.1667, 0.1667, 0.122], ["N", 0.3333, 0.5, 0.122], ["N", 0.5, 0.8333, 0.122], ["N", 0.5, 0.3333, 0.122], ["N", 0.6667, 0.6667, 0.122], ["N", 0.8333, 1.0, 0.122], ["N", 0.6667, 0.1667, 0.122], ["N", 0.8333, 0.5, 0.122], ["N", 0.0, 0.8333, 0.122], ["N", 1.0, 0.3333, 0.122], ["Ga", 0.1667, 0.6667, 0.1629], ["Ga", 0.3333, 1.0, 0.1629], ["Ga", 0.1667, 0.1667, 0.1629], ["Ga", 0.3333, 0.5, 0.1629], ["Ga", 0.5, 0.8333, 0.1629], ["Ga", 0.5, 0.3333, 0.1629], ["Ga", 0.6667, 0.6667, 0.1629], ["Ga", 0.8333, 1.0, 0.1629], ["Ga", 0.6667, 0.1667, 0.1629], ["Ga", 0.8333, 0.5, 0.1629], ["Ga", 0.0, 0.8333, 0.1629], ["Ga", 1.0, 0.3333, 0.1629], ["N", 0.0, 0.5, 0.1763], ["N", 0.1667, 0.8333, 0.1763], ["N", 0.0, 0.0, 0.1763], ["N", 0.1667, 0.3333, 0.1763], ["N", 0.3333, 0.6667, 0.1763], ["N", 0.3333, 0.1667, 0.1763], ["N", 0.5, 0.5, 0.1763], ["N", 0.6667, 0.8333, 0.1763], ["N", 0.5, 0.0, 0.1763], ["N", 0.6667, 0.3333, 0.1763], ["N", 0.8333, 0.6667, 0.1763], ["N", 0.8333, 0.1667, 0.1763], ["Ga", 0.0, 0.5, 0.2172], ["Ga", 0.1667, 0.8333, 0.2172], ["Ga", 0.0, 0.0, 0.2172], ["Ga", 0.1667, 0.3333, 0.2172], ["Ga", 0.3333, 0.6667, 0.2172], ["Ga", 0.3333, 0.1667, 0.2172], ["Ga", 0.5, 0.5, 0.2172], ["Ga", 0.6667, 0.8333, 0.2172], ["Ga", 0.5, 0.0, 0.2172], ["Ga", 0.6667, 0.3333, 0.2172], ["Ga", 0.8333, 0.6667, 0.2172], ["Ga", 0.8333, 0.1667, 0.2172], ["N", 0.1667, 0.6667, 0.2306], ["N", 0.3333, 1.0, 0.2306], ["N", 0.1667, 0.1667, 0.2306], ["N", 0.3333, 0.5, 0.2306], ["N", 0.5, 0.8333, 0.2306], ["N", 0.5, 0.3333, 0.2306], ["N", 0.6667, 0.6667, 0.2306], ["N", 0.8333, 1.0, 0.2306], ["N", 0.6667, 0.1667, 0.2306], ["N", 0.8333, 0.5, 0.2306], ["N", 0.0, 0.8333, 0.2306], ["N", 1.0, 0.3333, 0.2306], ["H", 0.3333, 1.0, 0.2519], ["H", 0.1667, 0.1667, 0.2519], ["H", 0.3333, 0.5, 0.2519], ["H", 0.5, 0.8333, 0.2519], ["H", 0.6667, 0.6667, 0.2519], ["H", 0.6667, 0.1667, 0.2519], ["H", 0.8333, 0.5, 0.2519], ["H", 0.0, 0.8333, 0.2519], ["H", 1.0, 0.3333, 0.2519], ["Al", 0.0956, 0.8744, 0.8792], ["O", 0.9533, 0.5198, 0.7364], ["O", 0.3023, 0.169, 0.6249], ["Ge", 0.2443, 0.477, 0.7584], ["O", 0.603, 0.9956, 0.667], ["N", 0.6045, 0.79, 0.9637], ["O", 0.8942, 0.4368, 0.8881], ["Ge", 0.852, 0.9775, 0.7265], ["Al", 0.6888, 0.1563, 0.738], ["Ge", 0.098, 0.1729, 0.8882], ["O", 0.6173, 0.3246, 0.8651], ["Al", 0.687, 0.9734, 0.8512], ["O", 0.3568, 0.6947, 0.622], ["Al", 0.4655, 0.2774, 0.8078], ["N", 0.1361, 0.5231, 0.7786], ["N", 0.7423, 0.5959, 0.8705], ["O", 0.1467, 0.3008, 0.9624], ["Al", 0.1287, 0.6326, 0.7495], ["Al", 0.9655, 0.2866, 0.8373], ["Al", 0.3526, 0.1561, 0.6585], ["Al", 0.2961, 0.2045, 0.7569], ["O", 0.1256, 0.3203, 0.8562], ["O", 0.3572, 0.2196, 0.9616], ["O", 0.9756, 0.7915, 0.6731], ["Al", 0.5295, 0.351, 0.9479], ["Al", 0.8404, 0.4823, 0.6388], ["N", 0.2263, 0.6143, 0.8673], ["O", 0.4538, 0.824, 0.9099], ["O", 0.1242, 0.6967, 0.6981], ["O", 0.0606, 0.0109, 0.9598], ["N", 0.9954, 0.0116, 0.6282], ["Al", 0.1636, 0.8269, 0.6693], ["Al", 0.7769, 0.4946, 0.7441], ["Al", 0.9637, 0.8945, 0.7812], ["Ge", 0.2745, 0.6594, 0.6923], ["Al", 0.0207, 0.1577, 0.784], ["O", 0.2392, 0.0029, 0.6794], ["N", 0.0115, 0.028, 0.811], ["O", 0.1877, 0.3586, 0.6225], ["Ge", 0.3797, 0.9722, 0.8376], ["O", 0.228, 0.2171, 0.913], ["O", 0.1324, 0.8342, 0.6297], ["N", 0.2121, 0.5127, 0.6688], ["Al", 0.6756, 0.1679, 0.9479], ["Al", 0.6274, 0.1368, 0.6444], ["N", 0.8807, 0.9962, 0.7644], ["Al", 0.9704, 0.8303, 0.6373], ["Al", 0.8061, 0.7382, 0.6921], ["Al", 0.5844, 0.4737, 0.8534], ["O", 0.693, 0.1844, 0.9111], ["O", 0.7108, 0.1287, 0.7722], ["O", 0.988, 0.2178, 0.6572], ["O", 0.4441, 0.7817, 0.7105], ["Al", 0.9464, 0.5669, 0.7011], ["O", 0.5383, 0.5048, 0.9623], ["Al", 0.8462, 0.8937, 0.8277], ["Al", 0.1345, 0.1972, 0.6419], ["O", 0.2836, 0.9177, 0.8752], ["Al", 0.9919, 0.8355, 0.9447], ["N", 0.9967, 0.2433, 0.9081], ["N", 0.7131, 0.7932, 0.7188], ["O", 0.6651, 0.7231, 0.9133], ["O", 0.4527, 0.2643, 0.7725], ["N", 0.8, 0.1762, 0.8572], ["O", 0.0215, 0.774, 0.7747], ["Ge", 0.6667, 0.6852, 0.9481], ["Al", 0.0266, 0.5671, 0.8629], ["Al", 0.1935, 0.1813, 0.9481], ["O", 0.9682, 0.8346, 0.9075], ["N", 0.2746, 0.815, 0.757], ["O", 0.0476, 0.492, 0.9587], ["O", 0.5088, 0.155, 0.8239], ["N", 0.5253, 0.9748, 0.8543], ["Al", 0.0325, 0.3991, 0.6559], ["O", 0.7785, 0.8814, 0.8628], ["Al", 0.488, 0.8345, 0.9459], ["O", 0.7699, 0.1179, 0.6249], ["N", 0.2332, 0.9415, 0.817], ["Ge", 0.8497, 0.2502, 0.8931], ["Al", 0.3191, 0.5281, 0.6383], ["O", 0.5147, 0.1942, 0.6737], ["Al", 0.4449, 0.8711, 0.7417], ["O", 0.5969, 0.456, 0.8168], ["O", 0.4346, 0.4986, 0.8605], ["O", 0.0219, 0.039, 0.7137], ["Al", 0.5004, 0.1893, 0.712], ["Al", 0.1837, 0.1024, 0.6996], ["Al", 0.1572, 0.6684, 0.9474], ["O", 0.8284, 0.4774, 0.7845], ["O", 0.2135, 0.5587, 0.7272], ["O", 0.9776, 0.4529, 0.8331], ["O", 0.9826, 0.4652, 0.6244], ["O", 0.1142, 0.7915, 0.9615], ["O", 0.8153, 0.6019, 0.7117], ["Al", 0.4564, 0.85, 0.6457], ["Al", 0.1723, 0.0768, 0.8302], ["O", 0.8164, 0.7544, 0.8056], ["Al", 0.9648, 0.4375, 0.7947], ["O", 0.3391, 0.1894, 0.7213], ["O", 0.1617, 0.708, 0.9124], ["O", 0.9626, 0.2637, 0.8011], ["O", 0.7983, 0.9189, 0.6741], ["Al", 0.623, 0.1791, 0.8524], ["N", 0.8303, 0.7095, 0.9609], ["O", 0.6278, 0.2848, 0.9646], ["O", 0.5307, 0.0033, 0.9601], ["O", 0.4228, 0.5417, 0.7554], ["O", 0.6895, 0.3194, 0.6275], ["O", 0.5696, 0.8338, 0.7621], ["O", 0.6899, 0.5867, 0.7609], ["O", 0.8574, 0.6451, 0.6238], ["O", 0.9037, 0.4532, 0.672], ["O", 0.5185, 0.7395, 0.6639], ["O", 0.1705, 0.0313, 0.7666], ["Al", 0.6306, 0.8793, 0.6906], ["O", 0.0318, 0.722, 0.8604], ["O", 0.2413, 0.2239, 0.6718], ["O", 0.4835, 0.0014, 0.6239], ["O", 0.3219, 0.715, 0.962], ["O", 0.6956, 0.625, 0.6665], ["O", 0.7555, 0.0641, 0.7171], ["O", 0.1805, 0.282, 0.7632], ["O", 0.3122, 0.2411, 0.8244], ["Al", 0.8508, 0.0365, 0.6457], ["Ge", 0.6093, 0.6731, 0.6434], ["Al", 0.7429, 0.5745, 0.7957], ["N", 0.476, 0.5225, 0.6265], ["O", 0.6198, 0.4095, 0.9182], ["Al", 0.7309, 0.4504, 0.8907], ["Al", 0.0067, 0.3122, 0.9465], ["Al", 0.5953, 0.6819, 0.7486], ["Ge", 0.2046, 0.8936, 0.7792], ["Ge", 0.308, 0.7773, 0.8898], ["O", 0.708, 0.8287, 0.6226], ["O", 0.3134, 0.8071, 0.6671], ["O", 0.7209, 0.9447, 0.8162], ["N", 0.1025, 0.0399, 0.867], ["Al", 0.711, 0.9769, 0.7801], ["N", 0.8397, 0.1999, 0.9616], ["Al", 0.787, 0.7549, 0.888], ["O", 0.5087, 0.0474, 0.7286], ["O", 0.6729, 0.31, 0.7288], ["Ge", 0.2791, 0.4917, 0.8599]]}, "definitions": "The barrier for holes is the channel's valence edge less the insulator's, and that for electrons is the insulator's conduction edge less the channel's. By our own rule, the glass's valence edge passes over one filled level for every 20 anions, which in oxides usually puts it 0.2 to 0.7 eV under the highest, and with nitrogen can put it further. Its conduction edge passes over up to as many empty levels that are spread over fewer than ten atoms.", "run_times": ["r²SCAN and HSE06 on the channel's crystal (4 atoms): 11 s on 16 vCPUs (Intel Xeon).", "melt, quench and vibrations of the glass with PET-MAD, 6 runs (125 atoms): 2,098 to 2,444 s each on 4 vCPUs (AMD EPYC).", "r²SCAN relaxation of the glass in the DFT code, 6 runs (125 atoms): 81 to 798 s each on 16 vCPUs (AMD EPYC, Intel Xeon).", "levels of the glass in the DFT code, once with HSE06 and twice with dielectric-dependent PBE0, 6 runs (125 atoms): 201 to 594 s each on 16 vCPUs (AMD EPYC, Intel Xeon).", "melt and quench of the insulator on the channel with PET-MAD, 10 runs (311 atoms): 897 to 3,128 s each on 16 vCPUs (AMD EPYC, Intel Xeon).", "r²SCAN relaxation of the stack in the DFT code, 10 runs (401 atoms): 257 to 1,066 s each on 16 vCPUs (AMD EPYC, Intel Xeon)."]}